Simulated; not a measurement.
{"formula": "Ba5Ho8Zn4O21", "space_group": "I4/m", "property": "elastic stiffness", "method": {"name": "r²SCAN, from the stresses under strains of about 1% with the atoms relaxed, at 0 K", "program": "our DFT code", "known_error": "In our tests of r²SCAN on semiconductors and insulators without moments, the bulk modulus was typically 6% from the measured one (167 crystals), and the shear modulus 4%, mostly too high (57)."}, "notes": ["The constants are the independent ones, in Voigt's notation, with x along a and y in the plane of a and b.", "The first three moduli are a polycrystal's, as Hill's means of Reuss's and Voigt's bounds, and they give the sound speeds and the Debye temperature. The hydrostatic bulk modulus is a single crystal's, in the limit of zero pressure. The minimum conductivity is Cahill's estimate of what vibrations alone would carry in the same solid fully disordered, at high temperature, and isn't the crystal's.", "An elastically stable crystal can still have unstable vibrations.", "With 4f held in the core, any softening from those electrons' order or their response to a strain is left out. In our tests on 19 such crystals of trivalent lanthanides, eight of them elements, the bulk modulus was typically 4% from the measured one.", "The remaining notes are on the crystal's structure and ground state.", "Ho is calculated as trivalent, with its 4f electrons held in the core, so their moment and levels are left out. Its PAW file is pslibrary's, regenerated with an added f projector that was set by agreement with VASP.", "The gap in r²SCAN is usually too narrow, but the 4f levels that are left out, above all Pr's and Tb's, can really lie inside a wide gap, and make the real one narrower still."], "structure": {"cell": {"a": 13.69, "c": 5.68}, "sites": [["Ba", "2a", 0, 0, 0], ["Ba", "8h", 0.1395, 0.4645, 0], ["Ho", "8h", 0.1679, 0.7526, 0], ["Ho", "8h", 0.3574, 0.5881, 0], ["Zn", "8h", 0.0405, 0.2503, 0], ["O", "2b", 0, 0, 0.5], ["O", "8h", 0.0378, 0.629, 0], ["O", "16i", 0.0479, 0.8223, 0.2497], ["O", "16i", 0.1478, 0.2579, 0.2474]], "relaxed_in": "r²SCAN", "starting_structure": "a measured one from the Crystallography Open Database"}, "values": {"bulk_modulus_GPa": 136, "shear_modulus_GPa": 64.0, "young_modulus_GPa": 166, "poisson_ratio": 0.3, "elastically_stable": true, "elastic_constants_GPa": {"C11": 240, "C12": 82.3, "C13": 71.2, "C33": 298, "C44": 44.8, "C66": 64.3, "C16": 6.8}, "density_g_per_cm3": 8.12, "hydrostatic_bulk_modulus_GPa": 136, "bulk_modulus_bounds_GPa": [136, 136], "shear_modulus_bounds_GPa": [60.5, 67.6], "universal_anisotropy_index": 0.6, "bulk_over_shear_modulus": 2.12, "young_moduli_along_x_y_z_GPa": [202, 202, 267], "linear_compressibilities_along_x_y_z_per_TPa": [2.64, 2.64, 2.09], "longitudinal_sound_speed_km_per_s": 5.22, "transverse_sound_speed_km_per_s": 2.81, "mean_sound_speed_km_per_s": 3.13, "debye_temperature_K": 387, "minimum_lattice_thermal_conductivity_W_per_m_K": 1.0}, "ground_state": {"method": "r²SCAN", "program": "our DFT code", "energy_above_hull_meV_per_atom": 0, "magnetic_order_without_4f_moments": "none"}, "run_times": {"this_property": ["Our DFT code, r²SCAN relaxation in a fixed cell for the elastic constants, 5 runs (38 atoms, 45 k-points): from 19 s (2 steps) to 55 s (5 steps) on 16 vCPUs (AMD EPYC), summing to 3.6 min."]}}